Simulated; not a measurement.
{"formula": "Hf2CN", "space_group": "R-3m", "property": "surface energy and work function", "of": {"face": "(1 0 -1 1)", "terminations": ["N, with Hf at 0.69 Å beneath it as cut", "Hf, with C at 0.70 Å beneath it as cut"]}, "method": {"name": "r²SCAN on a slab", "program": "dft", "known_error": "In our r²SCAN tests, work functions were 0.2 eV too low on average and up to 0.7 (37 faces of 16 crystals), and five elements' mean surface energies within 21% of measurement; compounds' are untested."}, "notes": ["The surface stress is rough: in our test on one face of a metal, it went from 0.8 to 1.9 N/m with the mesh and the thickness.", "The cut breaks 40.1 Hf–Hf (3.21 to 3.28 Å), 17.2 Hf–N (2.31 Å) and 11.5 Hf–C (2.28 Å) bonds per nm², for the two new faces together.", "The slab's two sides differ, so its energy and stress are their means, and any pair of numbers is in the order of the terminations.", "The slab is bare and stoichiometric. A learned potential (PET-OMat) chose its cut and starting positions, from which r²SCAN relaxed it, with its middle held. A reconstruction may have been missed, and no other thickness was tried.", "The values leave out spin–orbit coupling."], "caution": "The crystal's structure or ground state is in some doubt; see the notes after the results.", "structure": {"cell": {"a": 3.242, "c": 15.892}, "sites": [["Hf", "6c", 0, 0, 0.2514], ["C", "3a", 0, 0, 0], ["N", "3b", 0, 0, 0.5]], "relaxed_in": "r²SCAN", "starting_structure": "a calculated one from the Materials Project", "slab": {"atoms": 24, "thickness_A": 16.6, "surface_cell": {"a": 3.24, "b": 5.62, "gamma": 106.8}}}, "values": {"mean_surface_energy_J_per_m2": 2.89, "work_function_eV": [4.36, 3.29], "mean_tensile_surface_stress_averaged_over_directions_N_per_m": -0.3, "outer_atoms_move_out_from_slab_middle_A": [{"N": -0.29}, {"Hf": -0.17}]}, "ground_state": {"method": "r²SCAN", "program": "dft", "energy_above_hull_meV_per_atom": 9, "magnetic_order": "none"}, "notes_on_the_results": {"notes": ["Another cut of this face gives 2.68 J/m².", "The remaining notes are on the crystal's structure and ground state.", "The crystal lies 9 meV per atom above another structure of this formula, one from our own calculations in space group I4_1/amd."]}, "run_times": {"this_property": ["The learned potential PET-OMat, first guess at the structure, which DFT may not use (4 atoms): 10 s on 4 vCPUs (Intel Xeon).", "The learned potential PET-OMat, screening and relaxations of candidate slabs, 3 runs (at most 112 atoms): from 19 s (1 face) to 63 s (13 faces) on 16 vCPUs, summing to 1.9 min.", "r²SCAN relaxation in a fixed cell (28 atoms, 72 k-points, cell with vacuum, 6 steps): 4 s on one H100 GPU.", "r²SCAN single point (28 atoms, 153 k-points, cell with vacuum): 4 s on one H100 GPU.", "r²SCAN single point (4 atoms, 4,437 k-points): 30 s on 4 vCPUs (AMD EPYC 9R45).", "r²SCAN relaxation in a fixed cell, 3 runs (cell with vacuum): from 17 s (24 atoms, 84 k-points, 5 steps) to 72 s (48 atoms, 42 k-points, 5 steps) on 16 vCPUs (AMD EPYC), summing to 2.4 min.", "r²SCAN single point, 5 runs: from 35 s (8 atoms, 2,160 k-points) to 2.6 min (48 atoms, 90 k-points, cell with vacuum) on 16 vCPUs (Intel Xeon), summing to 6.2 min.", "r²SCAN single point (4 atoms, 4,080 k-points): 37 s on 4 vCPUs (AMD EPYC).", "Together these used 2.9 vCPU-hours and 8 s of an H100.", "These runs were for 4 cuts of its faces together."]}}